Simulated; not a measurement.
{"material": "Fd-3m ScNi₂(111) on P6₃/mmc Hf₂S(0001)", "family": "joints between two conductors", "design": {"substrate": "Hf2S", "film": "ScNi2", "fit": 1}, "method": "One abrupt interface between two stoichiometric slabs in vacuum, at 0 K, with the film strained to the substrate. Indices are on the axes of each space group's standard setting. Each crystal was relaxed beforehand in r²SCAN+rVV10 in VASP. The learned potential PET-MAD ranked its faces and endings, and with D3 chose the arrangement, and but for magnetic metals and some other magnets set the film's thinning and inner displacements and each slab's far face, which DFT holds as they are. r²SCAN+rVV10 in our DFT code (PAW, 480 eV, dipole correction) relaxed up to 6 Å on each side of the interface, and the same atoms of each slab alone, for up to three pairs of endings. The values are those of the pair with the highest work of separation less the cost of its two cuts, which is the potential's less what the bare slabs gain in DFT.", "check_against_measurements": {"summary": "The works were compared with published values for 30 pairs. The 6 pairs of solid elements, whose values rest on estimated surface energies, were 0.27 J/m² off (root mean square), but the 24 of a metal on a carbide, nitride or boride, mostly measured as liquid drops and then raised by 28% (the median by which the solid metals' calculated surface energies exceed their liquids' measured surface tensions), were 1.3 J/m² too high on average, and their differences hardly beat predicting none (1.15 against 1.26 J/m²). The work functions of 41 faces, nearly all of elements, were 0.31 eV off, and 0.11 eV too low on average. Works between other compounds, and the distance, are unchecked. About a fifth of the library was added after this comparison: most of its magnets, ordered alloys and semimetals, every crystal of over 24 atoms, and those with Pr, Nd or a noble gas.", "properties": {"work of separation": {"bar": "missed, with an error in a change of 1.18 J/m², against a bar of 0.45 and 1.44 for predicting no change", "least_change_taken_as_resolved": "1.45 J/m²"}, "contact potential": {"bar": "missed, with an error in a change of 0.41 eV, against a bar of 0.30 and 0.82 for predicting no change", "least_change_taken_as_resolved": "0.45 eV"}}}, "warnings": ["Nothing tests how far the two crystals would react in time, or whether this interface could be grown. Other faces, endings or oxygen contents can give very different values."], "substrate": {"formula": "Hf2S", "space_group": "P6_3/mmc", "lattice_lengths_A": [3.366, 3.366, 11.71], "face": "(0001)", "cells_in_the_ending": 1, "outer_planes_before_relaxing": "Hf, Hf at 2.3 Å", "on_the_relaxed_bare_face": "each element's outermost atom lies at a depth of 0.0 Å for Hf and 4.1 Å for S", "bare_work_function_eV": 4.49}, "film": {"formula": "ScNi2", "space_group": "Fd-3m", "lattice_lengths_A": [6.838, 6.838, 6.838], "face": "(111)", "cells_in_the_ending": 1, "outer_planes_before_relaxing": "Ni₃, Sc at 1.5 Å, Ni at 2.0 Å, Sc at 2.5 Å", "on_the_relaxed_bare_face": "each element's outermost atom lies at a depth of 0.0 Å for Ni and 1.1 Å for Sc", "note": "The lattice lengths are the unstrained crystal's, and the bare levels the strained film's.", "bare_work_function_eV": 4.71}, "fit": "4 cells of ScNi₂(111) on 9 of Hf₂S(0001), with [01-1] along [11-20], in 88.3 Å² and 126 atoms; the film is strained by +4.4% and +4.4% in the plane and −2.9% along its normal", "values": {"work_of_separation_J_per_m2": 4.61, "shortest_distance_across_A": 2.42, "contact_potential_eV": 0.22}, "standard_errors": {}, "definitions": {"work_of_separation_J_per_m2": "The energy to part the interface into two relaxed slabs, with the film still strained.", "shortest_distance_across_A": "The shortest distance between an atom of the substrate and one of the film.", "contact_potential_eV": "The film's work function less the substrate's, on the bare faces that join."}, "search": ["the learned potential PET-MAD, with D3's dispersion, relaxed 96 placings of 6 pairs of endings, and has a work of separation of 4.65 J/m² for this one", "Hf₂S ends, before relaxing and in one cell of its face, in Hf, Hf at 2.3 Å", "ScNi₂ ends, before relaxing and in one cell of its face, in Ni₃, Sc at 1.5 Å, Ni at 2.0 Å, Sc at 2.5 Å"], "other_endings": ["in the same DFT with ScNi₂ ending in Sc, Ni at 0.5 Å, Sc at 1.0 Å, Ni₃ at 2.5 Å, which ranks 1.25 J/m² behind: contact potential −0.72 eV and work of separation 3.35 J/m², with a bare work function of 3.77 eV for ScNi₂ and Ni–Hf nearest across (its joined cell's furthest atom, of Sc, moved 0.35 Å)"], "bonding": "shortest distance across 2.42 Å (Ni–Hf, the film's atom first); contacts within 1.17 times their covalent radii and 0.7 Å of both atoms' shortest: Ni–Hf 34.0 per nm² at 2.42–3.03 Å, Sc–Hf 1.1 per nm² at 3.27 Å", "structure": {"cell_A": [[10.097, 0.0, 0.0], [-5.049, 8.744, 0.0], [0.0, 0.0, 35.84]], "symbols": "S Hf Hf S Hf Hf S Hf Hf S Hf Hf S Hf Hf S Hf Hf S Hf Hf S Hf Hf S Hf Hf S Hf Hf S Hf Hf S Hf Hf S Hf Hf S Hf Hf S Hf Hf S Hf Hf S Hf Hf S Hf Hf Sc Ni Sc Ni Ni Ni Sc Ni Sc Ni Ni Ni Sc Ni Sc Ni Ni Ni Sc Ni Sc Ni Ni Ni Sc Ni Sc Ni Ni Ni Sc Ni Sc Ni Ni Ni Sc Ni Sc Ni Ni Ni Sc Ni Sc Ni Ni Ni Sc Ni Sc Ni Ni Ni Sc Ni Sc Ni Ni Ni Sc Ni Sc Ni Ni Ni Sc Ni Sc Ni Ni Ni", "substrate_atoms": 54, "positions_from_the_learned_potential_A": [[5.05, 8.74, 7.03], [0.0, 1.94, 8.57], [1.68, 0.97, 10.97], [0.0, 0.02, 12.76], [1.66, 0.98, 14.55], [0.0, 1.95, 17.25], [8.41, 2.91, 7.03], [-1.68, 4.86, 8.57], [-0.0, 3.89, 10.97], [-1.67, 2.91, 12.75], [0.0, 3.86, 14.55], [-1.71, 4.91, 16.9], [6.73, 5.83, 7.03], [-3.36, 7.77, 8.57], [-1.68, 6.8, 10.97], [-3.36, 5.83, 12.72], [-1.7, 6.79, 14.47], [-3.34, 7.73, 16.9], [-1.68, 8.74, 7.03], [3.37, 1.94, 8.57], [5.05, 0.97, 10.97], [3.36, 0.01, 12.75], [5.05, 1.0, 14.47], [3.42, 1.95, 16.9], [1.68, 2.91, 7.03], [1.68, 4.86, 8.57], [3.37, 3.89, 10.97], [1.67, 2.91, 12.76], [3.36, 3.88, 14.45], [1.71, 4.9, 16.9], [-0.0, 5.83, 7.03], [0.0, 7.77, 8.57], [1.68, 6.8, 10.97], [0.0, 5.82, 12.75], [1.7, 6.79, 14.47], [0.0, 7.78, 16.78], [1.68, 8.74, 7.03], [6.73, 1.94, 8.57], [8.41, 0.97, 10.97], [6.74, 0.01, 12.75], [8.43, 0.98, 14.55], [6.69, 1.95, 16.9], [5.05, 2.91, 7.03], [5.05, 4.86, 8.57], [6.73, 3.89, 10.97], [5.05, 2.91, 12.72], [6.74, 3.88, 14.45], [5.05, 4.86, 16.79], [3.36, 5.83, 7.03], [3.37, 7.77, 8.57], [5.05, 6.8, 10.97], [3.36, 5.83, 12.72], [5.05, 6.81, 14.45], [3.35, 7.73, 16.9], [5.02, 1.95, 28.81], [7.55, 3.4, 28.44], [7.55, 0.49, 27.87], [-2.55, 4.86, 26.54], [-1.29, 2.67, 26.54], [6.28, 2.67, 26.54], [7.54, 0.49, 24.97], [5.02, 1.94, 24.61], [7.54, 3.41, 24.17], [2.49, 7.75, 22.71], [6.26, 1.22, 22.71], [8.79, 1.21, 22.72], [7.46, 3.46, 21.28], [7.46, 0.44, 20.85], [5.03, 1.94, 19.99], [7.73, 1.96, 19.09], [6.37, 4.09, 18.83], [-1.2, 3.97, 19.08], [-2.55, 6.32, 28.81], [-0.03, 7.77, 28.44], [-0.02, 4.87, 27.87], [5.02, 0.48, 26.54], [1.24, 7.04, 26.54], [-1.29, 7.04, 26.54], [-0.03, 4.86, 24.97], [-2.55, 6.32, 24.61], [-0.03, 7.78, 24.17], [-0.03, 3.43, 22.73], [-1.3, 5.62, 22.7], [1.25, 5.61, 22.7], [-0.02, 7.78, 21.15], [-0.03, 4.96, 20.85], [-2.54, 6.33, 19.99], [-0.01, 6.19, 18.78], [-1.39, 8.57, 18.78], [1.36, 8.58, 18.79], [-0.02, 1.95, 28.81], [2.5, 3.4, 28.44], [2.5, 0.49, 27.87], [2.5, 4.86, 26.54], [3.76, 2.67, 26.54], [1.23, 2.67, 26.54], [2.5, 0.49, 24.97], [-0.03, 1.94, 24.61], [2.5, 3.41, 24.17], [-2.54, 7.76, 22.71], [1.25, 1.21, 22.72], [3.78, 1.22, 22.7], [2.6, 3.47, 21.27], [2.58, 0.44, 20.84], [-0.02, 1.96, 20.48], [2.33, 1.96, 19.08], [1.17, 3.98, 19.08], [3.69, 4.09, 18.82], [2.5, 6.32, 28.81], [5.02, 7.77, 28.44], [5.02, 4.87, 27.87], [-0.03, 0.48, 26.54], [-3.81, 7.04, 26.54], [3.76, 7.04, 26.54], [5.02, 4.86, 24.97], [2.5, 6.32, 24.61], [5.02, 7.78, 24.17], [5.02, 3.39, 22.67], [3.75, 5.6, 22.67], [6.29, 5.6, 22.67], [5.03, 7.68, 21.27], [5.02, 4.87, 20.73], [2.5, 6.33, 19.99], [5.03, 6.41, 18.83], [3.86, 8.66, 19.09], [-3.91, 8.66, 19.07]], "relaxed_positions_A": [[5.05, 8.74, 7.03], [0.0, 1.94, 8.57], [1.68, 0.97, 10.97], [0.0, 0.01, 12.74], [1.67, 0.98, 14.53], [-0.0, 1.95, 17.15], [8.41, 2.91, 7.03], [-1.68, 4.86, 8.57], [-0.0, 3.89, 10.97], [-1.67, 2.91, 12.74], [-0.0, 3.87, 14.53], [-1.69, 4.92, 16.88], [6.73, 5.83, 7.03], [-3.36, 7.77, 8.57], [-1.68, 6.8, 10.97], [-3.37, 5.83, 12.72], [-1.69, 6.8, 14.44], [-3.31, 7.74, 16.88], [-1.68, 8.74, 7.03], [3.37, 1.94, 8.57], [5.05, 0.97, 10.97], [3.35, 0.01, 12.73], [5.05, 0.98, 14.44], [3.42, 1.9, 16.89], [1.68, 2.91, 7.03], [1.68, 4.86, 8.57], [3.37, 3.89, 10.97], [1.67, 2.91, 12.74], [3.36, 3.88, 14.46], [1.68, 4.92, 16.89], [-0.0, 5.83, 7.03], [0.0, 7.77, 8.57], [1.68, 6.8, 10.97], [0.0, 5.81, 12.73], [1.69, 6.8, 14.45], [-0.01, 7.77, 16.8], [1.68, 8.74, 7.03], [6.73, 1.94, 8.57], [8.41, 0.97, 10.97], [6.75, 0.01, 12.73], [8.43, 0.98, 14.53], [6.68, 1.91, 16.88], [5.05, 2.91, 7.03], [5.05, 4.86, 8.57], [6.73, 3.89, 10.97], [5.05, 2.92, 12.72], [6.74, 3.88, 14.46], [5.04, 4.86, 16.81], [3.36, 5.83, 7.03], [3.37, 7.77, 8.57], [5.05, 6.8, 10.97], [3.37, 5.83, 12.72], [5.05, 6.81, 14.46], [3.31, 7.75, 16.89], [5.03, 1.95, 28.8], [7.56, 3.4, 28.43], [7.56, 0.5, 27.86], [-2.54, 4.86, 26.53], [-1.28, 2.67, 26.53], [6.29, 2.67, 26.53], [7.55, 0.49, 24.96], [5.03, 1.95, 24.6], [7.55, 3.41, 24.16], [2.5, 7.75, 22.68], [6.26, 1.23, 22.68], [8.81, 1.22, 22.7], [7.45, 3.47, 21.26], [7.49, 0.45, 20.84], [5.03, 1.94, 19.95], [7.74, 1.96, 19.06], [6.4, 4.07, 18.8], [-1.2, 3.97, 19.05], [-2.54, 6.32, 28.8], [-0.02, 7.78, 28.43], [-0.02, 4.87, 27.86], [5.03, 0.49, 26.53], [1.25, 7.04, 26.53], [-1.28, 7.04, 26.53], [-0.02, 4.86, 24.96], [-2.54, 6.32, 24.6], [-0.02, 7.78, 24.16], [-0.02, 3.42, 22.7], [-1.3, 5.61, 22.68], [1.26, 5.61, 22.68], [-0.02, 7.78, 21.16], [-0.02, 4.94, 20.83], [-2.54, 6.32, 19.95], [-0.02, 6.2, 18.8], [-1.39, 8.57, 18.79], [1.35, 8.57, 18.8], [-0.02, 1.95, 28.8], [2.51, 3.4, 28.43], [2.51, 0.5, 27.86], [2.5, 4.86, 26.53], [3.77, 2.67, 26.53], [1.24, 2.67, 26.53], [2.5, 0.49, 24.96], [-0.02, 1.95, 24.6], [2.5, 3.41, 24.16], [-2.54, 7.75, 22.68], [1.25, 1.22, 22.69], [3.79, 1.23, 22.68], [2.61, 3.47, 21.26], [2.57, 0.45, 20.83], [-0.01, 1.95, 20.43], [2.33, 1.96, 19.05], [1.16, 3.97, 19.06], [3.67, 4.07, 18.8], [2.51, 6.32, 28.8], [5.03, 7.78, 28.43], [5.03, 4.87, 27.86], [-0.02, 0.49, 26.53], [-3.8, 7.04, 26.53], [3.77, 7.04, 26.53], [5.03, 4.86, 24.96], [2.5, 6.32, 24.6], [5.03, 7.78, 24.16], [5.03, 3.39, 22.65], [3.75, 5.6, 22.65], [6.3, 5.6, 22.65], [5.03, 7.66, 21.26], [5.03, 4.86, 20.7], [2.5, 6.32, 19.95], [5.03, 6.44, 18.8], [3.87, 8.66, 19.06], [-3.9, 8.65, 19.05]], "largest_force_eV_per_A": 0.022}, "run_times": ["structure search with the learned potential PET-MAD and D3 (126 atoms): 366 s on 16 vCPUs (AMD EPYC).", "r²SCAN+rVV10 relaxation of a slab in our DFT code, 5 runs (54 to 126 atoms): 36 to 522 s each on 16 vCPUs (AMD EPYC, Intel Xeon).", "r²SCAN+rVV10 single point of a slab in our DFT code, 5 runs (54 to 126 atoms): 57 to 396 s each on 16 vCPUs (AMD EPYC)."]}